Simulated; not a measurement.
{"formula": "Hf2Ni3IrSi4", "space_group": "P-4m2", "property": "plasma frequency and Fermi velocity", "method": {"name": "r²SCAN", "program": "The DFT code and BoltzTraP2 26.3.1", "known_error": "In our tests on 28 metals, its plasma frequencies missed the measured ones by 13% in the median and were mostly too high, most of all in the magnets Fe and FeSn, at 1.7 and 2.6 times the measured."}, "notes": ["BoltzTraP2 interpolated the bands from 164 irreducible k-points. The sums over the Fermi surface are at 300 K, without spin–orbit coupling. The plasma frequency is Drude's, unscreened. All electrons are taken to have one mean free path λ, which isn't calculated. Correlations that make electrons heavier are left out."], "structure": {"cell": {"a": 3.735, "c": 9.856}, "sites": [["Hf", "2g", 0, 0.5, 0.2496], ["Ni", "1a", 0, 0, 0], ["Ni", "2g", 0, 0.5, 0.6325], ["Ir", "1b", 0.5, 0.5, 0], ["Si", "1c", 0.5, 0.5, 0.5], ["Si", "1d", 0, 0, 0.5], ["Si", "2g", 0, 0.5, 0.8549]], "relaxed_in": "r²SCAN", "starting_structure": "a calculated one from the Alexandria database"}, "values": {"plasma_frequency_eV": 3.42, "rms_fermi_velocity_1e5_m_per_s": 4.55, "resistivity_times_mean_free_path_1e-16_ohm_m2": 21.9, "lowest_plasma_frequency_eV": 3.3, "highest_plasma_frequency_eV": 3.65, "resistivity_times_mean_free_path_along_best_axis_1e-16_ohm_m2": 21.5, "resistivity_times_mean_free_path_along_worst_axis_1e-16_ohm_m2": 23.0}, "ground_state": {"method": "r²SCAN", "program": "dft", "energy_above_hull_meV_per_atom": 21, "magnetic_order": "none"}, "notes_on_the_results": {"notes": ["The plasma frequency is 3.30 eV in the ab plane and 3.65 along c, with a root mean square of 3.42. On their own k-mesh, these sums have 0.30 states per eV and atom at the Fermi level.", "The resistivity times λ is 21.5 × 10⁻¹⁶ Ω m² in the ab plane and 23.0 along c, with a harmonic mean of 21.9."]}, "run_times": {"this_property": ["r²SCAN single point with band energies (10 atoms, 324 k-points, bands at 72 k-points): 25 s on 4 vCPUs (AMD EPYC).", "r²SCAN single point with band energies, 2 runs (10 atoms, 324 k-points): 13 s (bands at 164 k-points) and 25 s (bands at 320 k-points) on 16 vCPUs (AMD EPYC).", "BoltzTraP2, band interpolation and Boltzmann transport, 2 runs (10 atoms): 4 s (4 bands, 72 irreducible k-points) and 4 s (5 bands, 164 irreducible k-points) on 4 vCPUs (Intel Xeon).", "Together these used 12 vCPU-minutes."]}}